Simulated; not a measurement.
{"defect": "a vacancy of O", "place": "1.8 Å from the electrode's outer plane at interface 1", "stack": "monoclinic HfO₂(010) between W(110) electrodes with 5.6 more O per nm²", "series": ["A vacancy of O (3-fold in the interior), in a stack of monoclinic HfO₂(010) between W(110) electrodes with 5.6 more O per nm², by its depth", "A vacancy of O at the interface, for monoclinic HfO₂ between electrodes, by the electrode", "A vacancy of O (4-fold in the interior), in a stack of monoclinic HfO₂(010) between W(110) electrodes with 5.6 more O per nm², by its depth"], "model": "The clean cell has 255 atoms and an area of 107 Å², with sides of 10.6 and 10.2 Å. It repeats the electrode and the oxide with no vacuum, so it's a shorted capacitor with two interfaces, whose outer planes of metal are 21.5 Å apart. The electrode is 5 atomic planes of bcc W(110). It's strained by +1.9% and −1.6% in the plane, to fit the oxide, which has r²SCAN's lattice. The oxide has 6 O atoms beyond its formula for each interface. From interface 1 to 2, its planes of 8 cations have 14, 16, 16, 16, 16, 16, 16 and 14 O atoms before, between and after them. The learned potential PET-MAD annealed its faces from 2200 K, with springs that kept the electrode whole and the layers from mixing. r²SCAN took the lowest of 3 such stacks, tried 28 local disturbances on it (none of the last round lowered it by over 0.06 eV), and relaxed its atoms and period. It is one model, and a real interface has many structures.", "method": "Plane-wave PAW DFT, with waves that fade out about a cutoff of 510 eV and end at 561, a shifted 2×2×1 k-mesh and 0.2 eV of Gaussian smearing, extrapolated to none. The meta-GGA r²SCAN relaxed all the atoms. The screened hybrid HSE06, the meta-GGA LAK and the GGA PBEsol are single points on its structures. Each functional's last run had a search for lower electronic states, and a free spin unless a note says otherwise. A hybrid gives the oxide the widest gap of these, and is the least suited to the metal. The learned potential PET-MAD relaxed 11 starts at this site. r²SCAN relaxed 1 of the resulting forms. Before r²SCAN's lowest form was chosen, another learned potential relaxed 64 distortions of the best so far, and r²SCAN relaxed 2 of the new forms that it gave. The lattice is the clean stack's. Every formation energy includes r²SCAN's step to a 4×4×1 mesh, which is −0.06 eV. The oxide's band edges are its bulk's in the same functional, lined up by the potential at its inner atoms. The cell is neutral, so any charge on the defect comes from the electrodes, whose Fermi level sets it. Every value is for this cell's 9.4 × 10¹³ defects per cm², with no correction to a lone defect. Inside the oxide that density favours smaller charges, lowers a positive defect's levels and raises a negative one's. No value has vibrations or temperature.", "known_errors": "Against 10 measured barriers for electrons, in stacks with stoichiometric interfaces, HSE06 was 1.34 eV off on average (42% of their size), mostly too low. That failed our check, as it did no better between like cases than predicting no change. Against 8 measured barriers for electrons, in stacks with oxidised interfaces, HSE06 was 0.80 eV off on average (25% of their size), mostly too low. That failed our check, as it did no better between like cases than predicting no change. A defect's shift of the barrier had the measured sign in 9 of 9 cases in HSE06, as a median over sites, though 7 of those medians were under 0.1 eV. No formation energy or size of a shift was checked. Where this model's barriers differ from a real gate's, a defect inside the oxide can take another charge there, and its energy differs by about its charge times that. In r²SCAN, doubling the cell's area (at one k-point) lowered the formation energies of charged defects inside the oxide by 0.07 to 0.21 eV in HfO₂ (four cases, averaging 3.5% of their mean size) and by 0.4 to 0.5 eV in SiO₂ (three, 23%). It moved two in amorphous Al₂O₃ by −0.1 and +0.7 eV, the second of which had rebuilt the small cell's glass, and two at an interface by up to 0.06 eV. A harder search, from other random starts, agreed within 0.02 eV in 22 of 23 sampled cases, and lowered one O vacancy in a glass by 1.4 eV (23%). Both used only PET-MAD. Further starts from another learned potential lowered 5 of 50 cases by over 0.1 eV, by a median of 0.4 eV (19%) and up to 4.8, and the method says whether this case had those. No search annealed, so a lower form can still be missed, above all in a glass.", "notes": ["In r²SCAN the bonding also changed over 5 Å from the defect (W65–O246), which is particular to this model, and the bands' shifts include that dipole. Atoms there moved by up to 0.7 Å, so in another cell the energy could differ by half an eV or more.", "The barrier's shift is this form's, and not the defect's in general. In r²SCAN another form, in which no atom has left its site, is 0.09 eV higher, and at this cell's density shifts it by −0.02 eV instead of +0.21."], "conventions": "A formation energy exchanges atoms with O₂ molecules. Edges and peaks count from the Fermi level, and the near atoms' places from the defect, with z rising through the oxide from interface 1 to 2. The barrier runs from the Fermi level to the oxide's conduction edge. The bands' shift fades towards a far electrode because the two are shorted. The barrier's shift follows that of the bands back to the nearer interface, and a positive one raises the electrode's effective work function. A peak is one in the density of Kohn–Sham states on the oxide's atoms near the defect, between −5 and +2.8 eV, and isn't a charge transition level. An orbital of both spins that lay wholly on those atoms would count as two states. The energy of moving this site's O atom elsewhere is the vacancy's formation energy plus that of the O in its new place, in a separate cell with r²SCAN's structure, so the two don't interact. A negative scavenging energy means that the electrode's interior would take it. An O that is added at the interface often takes another's site and pushes that one along it or into the oxide, so its energy depends on this model's structure.", "the_site_in_the_clean_stack_in_r²SCAN": [{"atom": "O79", "bonds_angstrom": ["Hf 2.10", "Hf 2.13", "W 2.14", "W 2.28"], "bader_charge": -1.32}], "formation_energy_eV": {"HSE06": 4.69, "LAK": 4.61, "r²SCAN": 4.79, "PBEsol": 4.57}, "scavenging_energies_eV": {"between the electrode's inner atoms": {"HSE06": 5.25, "LAK": 5.26, "r²SCAN": 4.96, "PBEsol": 4.48}}, "moving_its_O_to_the_nearer_interface_eV": {"HSE06": 0.91, "LAK": 0.7, "r²SCAN": 0.73, "PBEsol": 0.57}, "electron_barrier_of_the_clean_interface_eV": {"HSE06": 1.46, "LAK": 1.19, "r²SCAN": 1.08, "PBEsol": 0.84}, "shift_of_that_barrier_eV": {"HSE06": 0.24, "LAK": 0.23, "r²SCAN": 0.21, "PBEsol": 0.18}, "agreement_of_the_functionals": {"formation_energy": "the same sign in all, with a spread of 0.22 eV, or 5% of its mean size", "shift_of_the_barrier": "the same sign in all, with a spread of 0.06 eV, or 28% of its mean size"}, "relaxed_structure": {"r²SCAN": {"bonds_angstrom": {"Hf87": {"O77": 2.03, "O95": 2.07, "O81": 2.14, "O102": 2.15, "O245": 2.16, "O99": 2.17}, "Hf88": {"O247": 2.01, "O104": 2.02, "O93": 2.12, "O102": 2.13, "O98": 2.22, "O80": 2.26}, "W68": {"O80": 2.42, "W75": 2.59, "W72": 2.64, "W55": 2.73, "W58": 2.74, "W64": 2.82, "W69": 2.82, "W60": 3.05, "W73": 3.17, "W52": 3.32}, "W72": {"O81": 1.99, "W68": 2.64, "W63": 2.65, "W73": 2.83, "W60": 2.84, "W46": 2.87, "W67": 2.91, "W75": 3.11, "W61": 3.2, "W51": 3.21, "W55": 3.28}}, "distances_across_the_vacancy_angstrom": {"W68–W72": {"now": 2.64, "clean": 2.61}, "Hf87–Hf88": {"now": 3.46, "clean": 3.36}, "Hf87–W72": {"now": 3.2, "clean": 3.36}, "Hf88–W68": {"now": 3.34, "clean": 3.39}, "Hf87–W68": {"now": 3.73, "clean": 3.87}, "Hf88–W72": {"now": 4.23, "clean": 4.22}}, "new_bonds_between_host_atoms_angstrom": {"W65–O246": 2.2, "O81–Hf87": 2.14}, "broken_bonds_angstrom": {"W63–O81": 3.42, "W67–O81": 3.14, "W72–O77": 3.12}, "largest_move_of_a_host_atom_angstrom": {"within 5 Å": 1.22, "beyond": 0.7}, "near_atoms_angstrom": {"W68": [1.0, 0.12, -1.76], "Hf87": [-1.2, 1.31, 1.01], "Hf88": [1.41, -0.95, 1.37], "O81": [-2.13, -0.48, 0.31], "W72": [-1.57, -0.49, -1.6], "O102": [0.19, 0.46, 2.42], "O245": [0.24, 2.59, 0.03], "O80": [2.83, -0.16, -0.21], "O93": [-0.33, -1.94, 2.07], "O247": [1.3, -2.62, 0.27], "W75": [0.83, -2.47, -1.7], "W73": [-1.29, 2.31, -1.79], "O77": [-2.61, 2.1, -0.21], "O99": [-2.53, 0.51, 2.54], "W69": [1.36, 2.92, -1.74], "O98": [2.81, 0.46, 2.37], "Hf85": [-0.39, -3.67, 0.93], "O95": [-1.14, 2.99, 2.22], "W63": [-1.77, -3.13, -1.81], "W55": [-0.13, 1.27, -3.96], "O104": [2.29, -1.98, 2.87], "W64": [3.68, 0.97, -1.91], "W60": [-0.39, -1.39, -4.02], "W61": [-4.02, 1.56, -1.65], "W58": [2.31, -0.74, -4.01], "W67": [-4.43, -1.03, -1.76], "W46": [-2.84, 0.62, -3.93], "W52": [2.59, 1.97, -4.0], "W51": [-3.1, -2.06, -3.94]}}}, "other_minima_without_the_electronic_search": {"r²SCAN": [{"eV_higher": 0.09}, {"eV_higher": 0.87}]}, "electrons": {"HSE06": {"oxide_edges_nearest_the_defect_in_the_clean_stack_eV": {"valence": -4.23, "conduction": 1.46}, "those_edges_as_the_layer_of_defects_shifts_them_eV": {"valence": -4.08, "conduction": 1.6}, "peaks_that_it_adds_in_that_gap": "none found", "bader_electrons_gained_by_the_electrode": 1.17, "bader_charges": {"Hf87": 2.6, "Hf88": 2.64, "W68": -0.04, "W72": 0.42}, "their_changes_from_the_clean_stack": {"Hf87": -0.14, "Hf88": -0.11, "W68": -0.49, "W72": -0.37}, "spin_on_the_near_atoms_muB": 0.0, "shift_of_the_oxide's_bands_eV_by_distance_from_that_interface": {"5 Å": 0.15, "8 Å": 0.16, "11 Å": 0.12, "14 Å": 0.08, "17 Å": 0.03}}, "LAK": {"oxide_edges_nearest_the_defect_in_the_clean_stack_eV": {"valence": -3.62, "conduction": 1.19}, "those_edges_as_the_layer_of_defects_shifts_them_eV": {"valence": -3.49, "conduction": 1.32}, "peaks_that_it_adds_in_that_gap": "none found", "bader_electrons_gained_by_the_electrode": 1.21, "bader_charges": {"Hf87": 2.62, "Hf88": 2.64, "W68": -0.06, "W72": 0.43}, "their_changes_from_the_clean_stack": {"Hf87": -0.13, "Hf88": -0.12, "W68": -0.51, "W72": -0.36}, "spin_on_the_near_atoms_muB": 0.0, "shift_of_the_oxide's_bands_eV_by_distance_from_that_interface": {"5 Å": 0.14, "8 Å": 0.15, "11 Å": 0.12, "14 Å": 0.08, "17 Å": 0.04}}, "r²SCAN": {"oxide_edges_nearest_the_defect_in_the_clean_stack_eV": {"valence": -3.5, "conduction": 1.08}, "those_edges_as_the_layer_of_defects_shifts_them_eV": {"valence": -3.39, "conduction": 1.19}, "peaks_that_it_adds_in_that_gap": "none found", "bader_electrons_gained_by_the_electrode": 1.17, "bader_charges": {"Hf87": 2.56, "Hf88": 2.58, "W68": -0.04, "W72": 0.42}, "their_changes_from_the_clean_stack": {"Hf87": -0.14, "Hf88": -0.12, "W68": -0.49, "W72": -0.36}, "spin_on_the_near_atoms_muB": 0.0, "shift_of_the_oxide's_bands_eV_by_distance_from_that_interface": {"5 Å": 0.12, "8 Å": 0.14, "11 Å": 0.1, "14 Å": 0.07, "17 Å": 0.03}}, "PBEsol": {"oxide_edges_nearest_the_defect_in_the_clean_stack_eV": {"valence": -3.14, "conduction": 0.84}, "those_edges_as_the_layer_of_defects_shifts_them_eV": {"valence": -3.04, "conduction": 0.94}, "peaks_that_it_adds_in_that_gap": [{"eV": -0.52, "state": "filled", "states_on_the_near_atoms": 0.4, "mostly_on": ["Hf87", "O77", "Hf88", "O245"]}], "bader_electrons_gained_by_the_electrode": 1.09, "bader_charges": {"Hf87": 2.43, "Hf88": 2.47, "W68": -0.02, "W72": 0.41}, "their_changes_from_the_clean_stack": {"Hf87": -0.15, "Hf88": -0.12, "W68": -0.45, "W72": -0.36}, "spin_on_the_near_atoms_muB": 0.0, "shift_of_the_oxide's_bands_eV_by_distance_from_that_interface": {"5 Å": 0.11, "8 Å": 0.12, "11 Å": 0.09, "14 Å": 0.06, "17 Å": 0.03}}}, "run_times": ["search of the defect's forms with the learned potential PET-MAD, 3 runs (254 to 256 atoms): 165 to 337 s each on 16 vCPUs (AMD EPYC).", "relaxation with r²SCAN, 17 runs (254 to 256 atoms): 265 to 923 s each on 16 vCPUs (AMD EPYC, Intel Xeon).", "single point with r²SCAN, 8 runs (254 to 256 atoms): 250 to 1,469 s each on 32 vCPUs (AMD EPYC, Intel Xeon).", "relaxations with a learned potential, and not DFT, 3 runs (254 to 256 atoms): 8 to 16 s each on one shared H100.", "single point with HSE06, 4 runs (254 to 256 atoms): 220 to 278 s each on one H200.", "single point with LAK, 4 runs (254 to 256 atoms): 1,233 to 3,018 s each on 32 vCPUs (AMD EPYC, Intel Xeon).", "single point with PBEsol, 4 runs (254 to 256 atoms): 512 to 1,747 s each on 32 vCPUs (AMD EPYC, Intel Xeon).", "survey of an interstitial's places with the learned potential PET-MAD, 2 runs (256 atoms): 121 to 196 s each on 16 vCPUs (AMD EPYC)."]}